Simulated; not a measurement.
{"formula": "CaRhAs2", "space_group": "Cmcm", "property": "Bader charges", "method": {"name": "r²SCAN, with Bader's analysis of the density", "program": "our DFT code", "known_error": "In our tests on over 100 crystals, our DFT code's and VASP's mean charges of an element differed by 0.01 e in the median, and by about 0.3 e at most, in perchlorates, where our DFT code's match a calculation with all the electrons."}, "notes": ["Sites are numbered by element in the order of the structure's list, and are given only where an element's atoms differ by 0.05 e or more.", "A Bader charge is not an oxidation state: in a salt it's usually smaller, and in an alloy it also counts how the atoms share the space.", "Our own script averages the atoms' charges, and gives any maximum of the density on a bond between two like atoms of a non-metal or metalloid to those atoms.", "Electrons between the atoms, as in an electride, count as an atom's unless the density has a maximum there."], "structure": {"cell": {"a": 4.199, "b": 16.488, "c": 4.625}, "sites": [["Ca", "4c", 0, 0.1051, 0.25], ["Rh", "4c", 0, 0.3173, 0.25], ["As", "4c", 0, 0.4633, 0.25], ["As", "4c", 0, 0.7394, 0.25]], "relaxed_in": "r²SCAN", "starting_structure": "a calculated one from the Alexandria database"}, "values": {"mean_charges_e": {"Ca": 1.44, "Rh": -0.47, "As": -0.49}, "charges_of_unlike_sites_e": {"As1": -0.71, "As2": -0.26}, "mean_basin_volumes_Å3": {"Ca": 14.0, "Rh": 19.8, "As": 23.2}}, "ground_state": {"method": "r²SCAN", "program": "our DFT code", "energy_above_hull_meV_per_atom": 92, "magnetic_order": "none"}, "notes_on_the_results": {"notes": ["The remaining notes are on the crystal's structure and ground state.", "Another structure of this formula, one from Alexandria in space group Pnma, lies 40 meV per atom below the crystal."]}, "run_times": {"this_property": ["Our DFT code, r²SCAN single point with Bader charges (8 atoms, 540 k-points): 44 s on 4 vCPUs (Intel Xeon)."]}}